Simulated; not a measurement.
{"formula": "CaMgCdCl6", "space_group": "P-31c", "property": "electric field gradients and quadrupole couplings", "method": {"name": "r²SCAN+rVV10", "program": "dft", "known_error": "In our tests on 74 crystals, 83 quadrupole couplings of various elements lay typically 10% from the measured ones, and within 25% four times in five, though small ones can be far off."}, "notes": ["The gradients are for atoms at rest. Vzz is the tensor's principal value of largest size. A coupling is the size of eQVzz/h, for the isotope's tabulated quadrupole moment Q (Stone, IAEA, INDC(NDS)-0833, 2021).", "The remaining notes are on the crystal's structure and ground state.", "The gap of a halide in r²SCAN+rVV10 is typically 25 to 35% too narrow, by our tests."], "structure": {"cell": {"a": 6.501, "c": 11.916}, "sites": [["Ca", "2b", 0, 0, 0], ["Mg", "2c", "1/3", "2/3", 0.25], ["Cd", "2d", "2/3", "1/3", 0.25], ["Cl", "12i", 0.0143, 0.3564, 0.1293]], "relaxed_in": "r²SCAN+rVV10", "starting_structure": "a calculated one from the Alexandria database"}, "values": {"sites": {"Ca": {"Vzz_1e21_V_per_m2": -0.046, "asymmetry": 0.0, "isotope": "43Ca", "quadrupole_coupling_size_MHz": 0.045, "highest_NQR_line_MHz": 0.01}, "Mg": {"Vzz_1e21_V_per_m2": -0.013, "asymmetry": 0.0, "isotope": "25Mg", "quadrupole_coupling_size_MHz": 0.062, "highest_NQR_line_MHz": 0.018}, "Cd": {"Vzz_1e21_V_per_m2": 1.13, "asymmetry": 0.0}, "Cl": {"Vzz_1e21_V_per_m2": -7.88, "asymmetry": 0.37, "Vzz_axis": "at 83° to its shortest bond (to Mg)", "isotope": "35Cl", "quadrupole_coupling_size_MHz": 15.6, "highest_NQR_line_MHz": 7.96}}}, "ground_state": {"method": "r²SCAN+rVV10", "program": "dft", "energy_above_hull_meV_per_atom": 12, "magnetic_order": "none"}, "notes_on_the_results": {"notes": ["By Löwdin's projections, Cl's p orbital along the axis of Vzz holds 1.95 electrons, and the two across it 1.86 each on average. These counts move charge from anions to cations, so they compare only between sites with like neighbours, and to about 0.03 electron. In our tests an imbalance of under 0.2 electron followed the gradient poorly."]}, "run_times": {"this_property": ["r²SCAN+rVV10 single point with electric field gradients (18 atoms, 144 k-points): 14 s on 16 vCPUs (Intel Xeon).", "r²SCAN+rVV10 single point (18 atoms, 144 k-points): 16 s on 16 vCPUs (Intel Xeon).", "Together these used 8.0 vCPU-minutes."]}}